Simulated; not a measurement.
{"material": "amorphous MgZrO₃ on 4H-SiC", "family": "amorphous insulators on GaN and silicon carbide", "design": {"channel": "4H-SiC", "host": "Mg", "guest": "Zr", "share": 0.5, "nitrogen": 0}, "what": "one periodic stack of amorphous MgZrO₃ and 4H-SiC(0001), with two interfaces", "formula": "Mg21Zr21C120H24O75Si120", "method": "Quenched from the melt with the learned potential PET-MAD, and partly relaxed in r²SCAN with the channel's inner planes held. The barriers use this stack's line-up, HSE06 edges for the channel, and dielectric-dependent PBE0 edges for the vibrating glass. The channel is two mirrored halves, whose backs are capped with hydrogen and face each other across a gap.", "check_against_measurements": {"summary": "Barriers for holes were compared with 18 photoemission values from three groups, mostly of simple oxides on GaN. A change of insulator within one group's values was 0.63 eV off, against 1.03 eV for predicting no change, but among the metal oxides alone it was hardly better than predicting no change. Barriers for electrons failed the same check (1.6 eV off, no better than no change), and oxynitrides, the interface's own dipole and the other properties are unchecked.", "properties": {"barrier for holes": {"bar": "missed, with an error in a change of 0.63 eV, where 0.5 was allowed and predicting no change gives 1.03", "least_change_taken_as_resolved": "0.65 eV"}}, "failed": {"barrier for electrons": "an error in a change of 1.63 eV, against a bar of 0.50 and 1.60 for predicting no change"}}, "caveats": ["The hybrid's gaps of these glasses can miss those of real films by about 2 eV either way. Silica's is 9.9 eV against a measured 8.9 (Afanas'ev and Stesmans, 2000), and MgO's barriers on GaN are 2.3 eV for holes and 0.1 for electrons, against a measured 1.2 and 2.8 (Supardan and colleagues, 2019)."], "caution": "Some of these results are doubtful; see the notes after them.", "quench_ps": 13.8, "barriers_ev": {"electrons": 0.48, "holes": 2.346}, "r2scan_gap_at_one_k_point_ev": 2.843, "largest_force_left_ev_angstrom": 0.118, "structure_from_learned_potential": {"lattice_angstrom": [[9.228, 5.328, 0.0], [-9.228, 5.328, 0.0], [0.0, 0.0, 43.649]], "sites_fractional": [["Si", 0.0032, 0.5055, 0.631], ["Si", 0.1662, 0.8347, 0.6273], ["Si", 0.0002, 0.0, 0.6278], ["Si", 0.1659, 0.3314, 0.6282], ["Si", 0.3345, 0.6644, 0.6273], ["Si", 0.3361, 0.1692, 0.6288], ["Si", 0.5015, 0.4995, 0.6278], ["Si", 0.6653, 0.833, 0.6276], ["Si", 0.502, 0.999, 0.6306], ["Si", 0.6667, 0.3317, 0.6294], ["Si", 0.8313, 0.6659, 0.6258], ["Si", 0.8353, 0.1681, 0.6278], ["C", 0.1677, 0.6675, 0.6142], ["C", 0.3359, 0.0011, 0.6149], ["C", 0.1675, 0.1664, 0.6138], ["C", 0.3333, 0.4972, 0.6137], ["C", 0.4993, 0.8336, 0.6139], ["C", 0.502, 0.3337, 0.6138], ["C", 0.6654, 0.6668, 0.6128], ["C", 0.8337, 0.0002, 0.6138], ["C", 0.6666, 0.1654, 0.6145], ["C", 0.8347, 0.4987, 0.6146], ["C", 0.9994, 0.8336, 0.6129], ["C", 0.0016, 0.3374, 0.6147], ["Si", 0.1664, 0.6664, 0.5705], ["Si", 0.3343, 0.0004, 0.5708], ["Si", 0.1669, 0.1668, 0.5703], ["Si", 0.3332, 0.4991, 0.5702], ["Si", 0.4998, 0.8339, 0.5704], ["Si", 0.5004, 0.3333, 0.5704], ["Si", 0.6661, 0.6666, 0.5698], ["Si", 0.8333, 1.0, 0.5703], ["Si", 0.6661, 0.1662, 0.5708], ["Si", 0.8337, 0.4991, 0.5707], ["Si", 0.9999, 0.8337, 0.5698], ["Si", 0.0002, 0.3347, 0.5707], ["C", 0.1667, 0.5, 0.5559], ["C", 0.3333, 0.8333, 0.5559], ["C", 0.1667, 1.0, 0.5559], ["C", 0.3333, 0.3333, 0.5559], ["C", 0.5, 0.6667, 0.5559], ["C", 0.5, 0.1667, 0.5559], ["C", 0.6667, 0.5, 0.5559], ["C", 0.8333, 0.8333, 0.5559], ["C", 0.6667, 1.0, 0.5559], ["C", 0.8333, 0.3333, 0.5559], ["C", 0.0, 0.6667, 0.5559], ["C", 0.0, 0.1667, 0.5559], ["Si", 0.1667, 0.5, 0.5125], ["Si", 0.3333, 0.8333, 0.5125], ["Si", 0.1667, 1.0, 0.5125], ["Si", 0.3333, 0.3333, 0.5125], ["Si", 0.5, 0.6667, 0.5125], ["Si", 0.5, 0.1667, 0.5125], ["Si", 0.6667, 0.5, 0.5125], ["Si", 0.8333, 0.8333, 0.5125], ["Si", 0.6667, 1.0, 0.5125], ["Si", 0.8333, 0.3333, 0.5125], ["Si", 0.0, 0.6667, 0.5125], ["Si", 0.0, 0.1667, 0.5125], ["C", 0.1667, 0.6667, 0.498], ["C", 0.3333, 0.0, 0.498], ["C", 0.1667, 0.1667, 0.498], ["C", 0.3333, 0.5, 0.498], ["C", 0.5, 0.8333, 0.498], ["C", 0.5, 0.3333, 0.498], ["C", 0.6667, 0.6667, 0.498], ["C", 0.8333, 0.0, 0.498], ["C", 0.6667, 0.1667, 0.498], ["C", 0.8333, 0.5, 0.498], ["C", 0.0, 0.8333, 0.498], ["C", 0.0, 0.3333, 0.498], ["Si", 0.1667, 0.6667, 0.4548], ["Si", 0.3333, 0.0, 0.4548], ["Si", 0.1667, 0.1667, 0.4548], ["Si", 0.3333, 0.5, 0.4548], ["Si", 0.5, 0.8333, 0.4548], ["Si", 0.5, 0.3333, 0.4548], ["Si", 0.6667, 0.6667, 0.4548], ["Si", 0.8333, 0.0, 0.4548], ["Si", 0.6667, 0.1667, 0.4548], ["Si", 0.8333, 0.5, 0.4548], ["Si", 0.0, 0.8333, 0.4548], ["Si", 0.0, 0.3333, 0.4548], ["C", 1.0, 0.5, 0.4405], ["C", 0.1667, 0.8333, 0.4405], ["C", 0.0, 0.0, 0.4405], ["C", 0.1667, 0.3333, 0.4405], ["C", 0.3333, 0.6667, 0.4405], ["C", 0.3333, 0.1667, 0.4405], ["C", 0.5, 0.5, 0.4405], ["C", 0.6667, 0.8333, 0.4405], ["C", 0.5, 1.0, 0.4405], ["C", 0.6667, 0.3333, 0.4405], ["C", 0.8333, 0.6667, 0.4405], ["C", 0.8333, 0.1667, 0.4405], ["Si", 1.0, 0.5, 0.3971], ["Si", 0.1667, 0.8333, 0.3971], ["Si", 0.0, 0.0, 0.3971], ["Si", 0.1667, 0.3333, 0.3971], ["Si", 0.3333, 0.6667, 0.3971], ["Si", 0.3333, 0.1667, 0.3971], ["Si", 0.5, 0.5, 0.3971], ["Si", 0.6667, 0.8333, 0.3971], ["Si", 0.5, 1.0, 0.3971], ["Si", 0.6667, 0.3333, 0.3971], ["Si", 0.8333, 0.6667, 0.3971], ["Si", 0.8333, 0.1667, 0.3971], ["C", 0.1667, 0.6667, 0.3826], ["C", 0.3333, 0.0, 0.3826], ["C", 0.1667, 0.1667, 0.3826], ["C", 0.3333, 0.5, 0.3826], ["C", 0.5, 0.8333, 0.3826], ["C", 0.5, 0.3333, 0.3826], ["C", 0.6667, 0.6667, 0.3826], ["C", 0.8333, 0.0, 0.3826], ["C", 0.6667, 0.1667, 0.3826], ["C", 0.8333, 0.5, 0.3826], ["C", 0.0, 0.8333, 0.3826], ["C", 0.0, 0.3333, 0.3826], ["H", 0.1667, 0.6667, 0.3581], ["H", 0.3333, 0.0, 0.3581], ["H", 0.1667, 0.1667, 0.3581], ["H", 0.3333, 0.5, 0.3581], ["H", 0.5, 0.8333, 0.3581], ["H", 0.5, 0.3333, 0.3581], ["H", 0.6667, 0.6667, 0.3581], ["H", 0.8333, 0.0, 0.3581], ["H", 0.6667, 0.1667, 0.3581], ["H", 0.8333, 0.5, 0.3581], ["H", 0.0, 0.8333, 0.3581], ["H", 0.0, 0.3333, 0.3581], ["Si", 0.0024, 0.5035, 0.9986], ["Si", 0.1686, 0.8344, 0.9999], ["Si", 0.9996, 0.0001, 0.0011], ["Si", 0.1657, 0.3333, 0.0005], ["Si", 0.3351, 0.6704, 0.9997], ["Si", 0.3354, 0.1702, 0.9992], ["Si", 0.5024, 0.5032, 0.0002], ["Si", 0.6676, 0.8346, 0.0004], ["Si", 0.499, 0.0042, 0.0003], ["Si", 0.6671, 0.3366, 0.9992], ["Si", 0.8356, 0.6676, 0.0], ["Si", 0.8337, 0.168, 0.0013], ["C", 0.1686, 0.6686, 0.0143], ["C", 0.3328, 0.0022, 0.0142], ["C", 0.1672, 0.1676, 0.0142], ["C", 0.3337, 0.502, 0.0137], ["C", 0.501, 0.8366, 0.0139], ["C", 0.5008, 0.3361, 0.0145], ["C", 0.6689, 0.6688, 0.0144], ["C", 0.8332, 0.0005, 0.0152], ["C", 0.6666, 0.169, 0.0141], ["C", 0.8353, 0.5013, 0.0139], ["C", 0.0018, 0.8341, 0.0142], ["C", 0.0008, 0.3359, 0.0142], ["Si", 0.1669, 0.6669, 0.0575], ["Si", 0.3332, 0.0004, 0.0576], ["Si", 0.167, 0.1669, 0.0577], ["Si", 0.3333, 0.5003, 0.0575], ["Si", 0.5, 0.8339, 0.0576], ["Si", 0.5002, 0.3339, 0.0575], ["Si", 0.6671, 0.6668, 0.0577], ["Si", 0.8331, 0.9998, 0.0581], ["Si", 0.6664, 0.1672, 0.0576], ["Si", 0.8336, 0.5001, 0.0573], ["Si", 0.0004, 0.8332, 0.0577], ["Si", 0.0002, 0.3342, 0.0576], ["C", 0.1667, 0.5, 0.072], ["C", 0.3333, 0.8333, 0.072], ["C", 0.1667, 1.0, 0.072], ["C", 0.3333, 0.3333, 0.072], ["C", 0.5, 0.6667, 0.072], ["C", 0.5, 0.1667, 0.072], ["C", 0.6667, 0.5, 0.072], ["C", 0.8333, 0.8333, 0.072], ["C", 0.6667, 1.0, 0.072], ["C", 0.8333, 0.3333, 0.072], ["C", 0.0, 0.6667, 0.072], ["C", 0.0, 0.1667, 0.072], ["Si", 0.1667, 0.5, 0.1154], ["Si", 0.3333, 0.8333, 0.1154], ["Si", 0.1667, 1.0, 0.1154], ["Si", 0.3333, 0.3333, 0.1154], ["Si", 0.5, 0.6667, 0.1154], ["Si", 0.5, 0.1667, 0.1154], ["Si", 0.6667, 0.5, 0.1154], ["Si", 0.8333, 0.8333, 0.1154], ["Si", 0.6667, 1.0, 0.1154], ["Si", 0.8333, 0.3333, 0.1154], ["Si", 0.0, 0.6667, 0.1154], ["Si", 0.0, 0.1667, 0.1154], ["C", 0.1667, 0.6667, 0.1298], ["C", 0.3333, 0.0, 0.1298], ["C", 0.1667, 0.1667, 0.1298], ["C", 0.3333, 0.5, 0.1298], ["C", 0.5, 0.8333, 0.1298], ["C", 0.5, 0.3333, 0.1298], ["C", 0.6667, 0.6667, 0.1298], ["C", 0.8333, 0.0, 0.1298], ["C", 0.6667, 0.1667, 0.1298], ["C", 0.8333, 0.5, 0.1298], ["C", 0.0, 0.8333, 0.1298], ["C", 0.0, 0.3333, 0.1298], ["Si", 0.1667, 0.6667, 0.1731], ["Si", 0.3333, 0.0, 0.1731], ["Si", 0.1667, 0.1667, 0.1731], ["Si", 0.3333, 0.5, 0.1731], ["Si", 0.5, 0.8333, 0.1731], ["Si", 0.5, 0.3333, 0.1731], ["Si", 0.6667, 0.6667, 0.1731], ["Si", 0.8333, 0.0, 0.1731], ["Si", 0.6667, 0.1667, 0.1731], ["Si", 0.8333, 0.5, 0.1731], ["Si", 0.0, 0.8333, 0.1731], ["Si", 0.0, 0.3333, 0.1731], ["C", 1.0, 0.5, 0.1874], ["C", 0.1667, 0.8333, 0.1874], ["C", 0.0, 0.0, 0.1874], ["C", 0.1667, 0.3333, 0.1874], ["C", 0.3333, 0.6667, 0.1874], ["C", 0.3333, 0.1667, 0.1874], ["C", 0.5, 0.5, 0.1874], ["C", 0.6667, 0.8333, 0.1874], ["C", 0.5, 1.0, 0.1874], ["C", 0.6667, 0.3333, 0.1874], ["C", 0.8333, 0.6667, 0.1874], ["C", 0.8333, 0.1667, 0.1874], ["Si", 1.0, 0.5, 0.2307], ["Si", 0.1667, 0.8333, 0.2307], ["Si", 0.0, 0.0, 0.2307], ["Si", 0.1667, 0.3333, 0.2307], ["Si", 0.3333, 0.6667, 0.2307], ["Si", 0.3333, 0.1667, 0.2307], ["Si", 0.5, 0.5, 0.2307], ["Si", 0.6667, 0.8333, 0.2307], ["Si", 0.5, 1.0, 0.2307], ["Si", 0.6667, 0.3333, 0.2307], ["Si", 0.8333, 0.6667, 0.2307], ["Si", 0.8333, 0.1667, 0.2307], ["C", 0.1667, 0.6667, 0.2452], ["C", 0.3333, 0.0, 0.2452], ["C", 0.1667, 0.1667, 0.2452], ["C", 0.3333, 0.5, 0.2452], ["C", 0.5, 0.8333, 0.2452], ["C", 0.5, 0.3333, 0.2452], ["C", 0.6667, 0.6667, 0.2452], ["C", 0.8333, 0.0, 0.2452], ["C", 0.6667, 0.1667, 0.2452], ["C", 0.8333, 0.5, 0.2452], ["C", 0.0, 0.8333, 0.2452], ["C", 0.0, 0.3333, 0.2452], ["H", 0.1667, 0.6667, 0.2697], ["H", 0.3333, 0.0, 0.2697], ["H", 0.1667, 0.1667, 0.2697], ["H", 0.3333, 0.5, 0.2697], ["H", 0.5, 0.8333, 0.2697], ["H", 0.5, 0.3333, 0.2697], ["H", 0.6667, 0.6667, 0.2697], ["H", 0.8333, 0.0, 0.2697], ["H", 0.6667, 0.1667, 0.2697], ["H", 0.8333, 0.5, 0.2697], ["H", 0.0, 0.8333, 0.2697], ["H", 0.0, 0.3333, 0.2697], ["O", 0.151, 0.8384, 0.6649], ["Zr", 0.6586, 0.6744, 0.6945], ["O", 0.3453, 0.0324, 0.9021], ["O", 0.502, 0.3572, 0.9106], ["O", 0.4134, 0.1934, 0.7356], ["O", 0.0176, 0.4496, 0.8614], ["O", 0.2346, 0.8748, 0.7821], ["O", 0.0175, 0.5314, 0.6694], ["O", 0.024, 0.3366, 0.7188], ["O", 0.6662, 0.8322, 0.9626], ["O", 0.3249, 0.4541, 0.7295], ["O", 0.6561, 0.1726, 0.9071], ["O", 0.8452, 0.3572, 0.7931], ["Mg", 0.3332, 0.3298, 0.938], ["O", 0.4972, 0.7656, 0.7919], ["Zr", 0.8264, 0.3509, 0.8891], ["O", 0.0714, 0.3178, 0.8176], ["O", 0.6547, 0.8227, 0.6651], ["Mg", 0.7474, 0.4594, 0.818], ["O", 0.5585, 0.7484, 0.7239], ["O", 0.1596, 0.3257, 0.9622], ["Zr", 0.3252, 0.8659, 0.9288], ["O", 0.9525, 0.6193, 0.817], ["O", 0.6592, 0.3203, 0.6669], ["Zr", 0.4109, 0.8915, 0.8052], ["Zr", 0.4779, 0.4691, 0.8757], ["Mg", 0.7766, 0.6222, 0.7523], ["Zr", 0.1361, 0.9944, 0.8781], ["O", 0.8262, 0.6656, 0.6636], ["O", 0.8108, 0.9887, 0.9123], ["O", 0.1404, 0.8686, 0.7228], ["Mg", 0.677, 0.5031, 0.9369], ["Mg", 0.5067, 0.1946, 0.934], ["O", 0.4166, 0.2863, 0.8491], ["Mg", 0.8338, 0.6905, 0.877], ["O", 0.514, 0.9613, 0.7593], ["O", 0.6359, 0.4849, 0.7842], ["Zr", 0.9157, 0.9966, 0.8196], ["O", 0.2669, 0.9743, 0.8442], ["Mg", 0.6843, 0.1714, 0.6889], ["O", 0.3428, 0.1787, 0.962], ["Zr", 0.4755, 0.1379, 0.8553], ["O", 0.201, 0.6773, 0.9083], ["Mg", 0.3459, 0.6093, 0.7597], ["O", 0.8357, 0.1608, 0.9639], ["O", 0.4942, 0.0114, 0.9621], ["Zr", 0.1885, 0.0353, 0.7572], ["Mg", 0.456, 0.8167, 0.6932], ["O", 0.0075, 0.0075, 0.6658], ["Zr", 0.6743, 0.912, 0.7567], ["O", 0.3988, 0.4954, 0.7919], ["Mg", 0.1624, 0.5004, 0.9358], ["O", 0.3412, 0.676, 0.9615], ["O", 0.9403, 0.5809, 0.7366], ["Zr", 0.9085, 0.3847, 0.749], ["O", 0.1162, 0.1071, 0.7224], ["O", 0.717, 0.2566, 0.7313], ["O", 0.7039, 0.3029, 0.85], ["O", 0.529, 0.1223, 0.8071], ["Mg", 0.6682, 0.0332, 0.9385], ["O", 0.0157, 0.5164, 0.9614], ["O", 0.2839, 0.4369, 0.8572], ["O", 0.0303, 0.9515, 0.7892], ["Zr", 0.6571, 0.9178, 0.8733], ["Mg", 0.2867, 0.629, 0.8698], ["O", 0.8406, 0.169, 0.6654], ["Mg", 0.5041, 0.3298, 0.6898], ["O", 0.3401, 0.1751, 0.6663], ["O", 0.5061, 0.5114, 0.9624], ["O", 0.7965, 0.038, 0.722], ["O", 0.3368, 0.6531, 0.6649], ["Mg", 0.7518, 0.1788, 0.8186], ["O", 0.1728, 0.8285, 0.9619], ["Zr", 0.6002, 0.6506, 0.8083], ["O", 0.6796, 0.6667, 0.9114], ["Mg", 0.088, 0.8301, 0.8172], ["O", 0.2563, 0.6984, 0.8296], ["O", 0.9667, 0.856, 0.8499], ["O", 0.8476, 0.7535, 0.7166], ["O", 0.2763, 0.6856, 0.721], ["Zr", 0.2107, 0.4964, 0.6979], ["Mg", 0.1852, 0.0179, 0.6885], ["Zr", 0.9736, 0.138, 0.6974], ["O", 0.5261, 0.9639, 0.85], ["O", 0.6605, 0.3395, 0.9622], ["Mg", 0.266, 0.312, 0.8181], ["O", 0.2882, 0.215, 0.7829], ["Mg", 0.552, 0.1572, 0.7591], ["O", 0.0022, 0.8342, 0.9083], ["Zr", 0.0687, 0.2825, 0.8648], ["O", 0.5119, 0.5006, 0.6657], ["O", 0.993, 0.3188, 0.9099], ["Zr", 0.4392, 0.3839, 0.756], ["Zr", 0.9884, 0.1515, 0.9342], ["O", 0.3353, 0.4929, 0.9155], ["O", 0.6025, 0.4907, 0.7226], ["O", 0.134, 0.5457, 0.7706], ["Zr", 0.0687, 0.5158, 0.815], ["O", 0.7947, 0.0521, 0.792], ["O", 0.6594, 0.5633, 0.8471], ["Zr", 0.5067, 0.6794, 0.9293], ["O", 0.8377, 0.5282, 0.9052], ["O", 0.1569, 0.3282, 0.6664], ["Mg", 0.843, 0.8306, 0.9367], ["O", 0.1419, 0.1717, 0.9033], ["Zr", 0.9867, 0.6977, 0.6944], ["Mg", 0.1594, 0.7266, 0.7493], ["O", 0.4986, 0.6905, 0.8766], ["O", 0.8436, 0.1191, 0.855], ["O", 0.1067, 0.1269, 0.8448], ["O", 0.7181, 0.8389, 0.838], ["O", 0.9885, 0.9984, 0.9635], ["O", 0.742, 0.7695, 0.7768], ["Mg", 0.9997, 0.6669, 0.9346], ["O", 0.8403, 0.6694, 0.9623], ["O", 0.5147, 0.8703, 0.9149], ["O", 0.5129, 0.9962, 0.6688]]}, "structure_after_r2scan": {"lattice_angstrom": [[9.228, 5.328, 0.0], [-9.228, 5.328, 0.0], [0.0, 0.0, 43.649]], "sites_fractional": [["Si", 0.0015, 0.5044, 0.6303], ["Si", 0.165, 0.8333, 0.627], ["Si", 0.9996, 0.9992, 0.6275], ["Si", 0.165, 0.3303, 0.6279], ["Si", 0.3335, 0.6632, 0.6272], ["Si", 0.3351, 0.1678, 0.6285], ["Si", 0.5005, 0.4983, 0.6277], ["Si", 0.6646, 0.8314, 0.6275], ["Si", 0.5008, 0.9974, 0.6302], ["Si", 0.6656, 0.3305, 0.629], ["Si", 0.8306, 0.6647, 0.6257], ["Si", 0.8345, 0.1665, 0.6277], ["C", 0.1674, 0.6668, 0.614], ["C", 0.3349, 0.9999, 0.6147], ["C", 0.1669, 0.1656, 0.6136], ["C", 0.3326, 0.4965, 0.6136], ["C", 0.4986, 0.8321, 0.6137], ["C", 0.501, 0.3328, 0.6136], ["C", 0.6648, 0.6656, 0.6127], ["C", 0.8329, 0.999, 0.6137], ["C", 0.6661, 0.1643, 0.6143], ["C", 0.8331, 0.4978, 0.6142], ["C", 0.9984, 0.8326, 0.6128], ["C", 0.0004, 0.3359, 0.6145], ["Si", 0.1665, 0.6664, 0.5705], ["Si", 0.3341, 0.0, 0.5708], ["Si", 0.1669, 0.1666, 0.5703], ["Si", 0.3331, 0.4989, 0.5703], ["Si", 0.4996, 0.8335, 0.5704], ["Si", 0.5002, 0.3331, 0.5704], ["Si", 0.666, 0.6663, 0.5699], ["Si", 0.8331, 0.9996, 0.5703], ["Si", 0.6661, 0.1659, 0.5708], ["Si", 0.8335, 0.4989, 0.5706], ["Si", 0.9997, 0.8335, 0.5699], ["Si", 0.0, 0.3344, 0.5708], ["C", 0.1667, 0.5, 0.5559], ["C", 0.3333, 0.8333, 0.5559], ["C", 0.1667, 1.0, 0.5559], ["C", 0.3333, 0.3333, 0.5559], ["C", 0.5, 0.6667, 0.5559], ["C", 0.5, 0.1667, 0.5559], ["C", 0.6667, 0.5, 0.5559], ["C", 0.8333, 0.8333, 0.5559], ["C", 0.6667, 1.0, 0.5559], ["C", 0.8333, 0.3333, 0.5559], ["C", 0.0, 0.6667, 0.5559], ["C", 0.0, 0.1667, 0.5559], ["Si", 0.1667, 0.5, 0.5125], ["Si", 0.3333, 0.8333, 0.5125], ["Si", 0.1667, 1.0, 0.5125], ["Si", 0.3333, 0.3333, 0.5125], ["Si", 0.5, 0.6667, 0.5125], ["Si", 0.5, 0.1667, 0.5125], ["Si", 0.6667, 0.5, 0.5125], ["Si", 0.8333, 0.8333, 0.5125], ["Si", 0.6667, 1.0, 0.5125], ["Si", 0.8333, 0.3333, 0.5125], ["Si", 0.0, 0.6667, 0.5125], ["Si", 0.0, 0.1667, 0.5125], ["C", 0.1667, 0.6667, 0.498], ["C", 0.3333, 0.0, 0.498], ["C", 0.1667, 0.1667, 0.498], ["C", 0.3333, 0.5, 0.498], ["C", 0.5, 0.8333, 0.498], ["C", 0.5, 0.3333, 0.498], ["C", 0.6667, 0.6667, 0.498], ["C", 0.8333, 0.0, 0.498], ["C", 0.6667, 0.1667, 0.498], ["C", 0.8333, 0.5, 0.498], ["C", 0.0, 0.8333, 0.498], ["C", 0.0, 0.3333, 0.498], ["Si", 0.1667, 0.6667, 0.4548], ["Si", 0.3333, 0.0, 0.4548], ["Si", 0.1667, 0.1667, 0.4548], ["Si", 0.3333, 0.5, 0.4548], ["Si", 0.5, 0.8333, 0.4548], ["Si", 0.5, 0.3333, 0.4548], ["Si", 0.6667, 0.6667, 0.4548], ["Si", 0.8333, 0.0, 0.4548], ["Si", 0.6667, 0.1667, 0.4548], ["Si", 0.8333, 0.5, 0.4548], ["Si", 0.0, 0.8333, 0.4548], ["Si", 0.0, 0.3333, 0.4548], ["C", 1.0, 0.5, 0.4405], ["C", 0.1667, 0.8333, 0.4405], ["C", 0.0, 0.0, 0.4405], ["C", 0.1667, 0.3333, 0.4405], ["C", 0.3333, 0.6667, 0.4405], ["C", 0.3333, 0.1667, 0.4405], ["C", 0.5, 0.5, 0.4405], ["C", 0.6667, 0.8333, 0.4405], ["C", 0.5, 1.0, 0.4405], ["C", 0.6667, 0.3333, 0.4405], ["C", 0.8333, 0.6667, 0.4405], ["C", 0.8333, 0.1667, 0.4405], ["Si", 1.0, 0.5, 0.3971], ["Si", 0.1667, 0.8333, 0.3971], ["Si", 0.0, 0.0, 0.3971], ["Si", 0.1667, 0.3333, 0.3971], ["Si", 0.3333, 0.6667, 0.3971], ["Si", 0.3333, 0.1667, 0.3971], ["Si", 0.5, 0.5, 0.3971], ["Si", 0.6667, 0.8333, 0.3971], ["Si", 0.5, 1.0, 0.3971], ["Si", 0.6667, 0.3333, 0.3971], ["Si", 0.8333, 0.6667, 0.3971], ["Si", 0.8333, 0.1667, 0.3971], ["C", 0.1667, 0.6667, 0.3826], ["C", 0.3333, 0.0, 0.3826], ["C", 0.1667, 0.1667, 0.3826], ["C", 0.3333, 0.5, 0.3826], ["C", 0.5, 0.8333, 0.3826], ["C", 0.5, 0.3333, 0.3826], ["C", 0.6667, 0.6667, 0.3826], ["C", 0.8333, 0.0, 0.3826], ["C", 0.6667, 0.1667, 0.3826], ["C", 0.8333, 0.5, 0.3826], ["C", 0.0, 0.8333, 0.3826], ["C", 0.0, 0.3333, 0.3826], ["H", 0.1667, 0.6667, 0.3581], ["H", 0.3333, 0.0, 0.3581], ["H", 0.1667, 0.1667, 0.3581], ["H", 0.3333, 0.5, 0.3581], ["H", 0.5, 0.8333, 0.3581], ["H", 0.5, 0.3333, 0.3581], ["H", 0.6667, 0.6667, 0.3581], ["H", 0.8333, 0.0, 0.3581], ["H", 0.6667, 0.1667, 0.3581], ["H", 0.8333, 0.5, 0.3581], ["H", 0.0, 0.8333, 0.3581], ["H", 0.0, 0.3333, 0.3581], ["Si", 0.0012, 0.5023, 0.9985], ["Si", 0.1676, 0.8333, 0.9997], ["Si", 0.9988, 0.999, 0.0008], ["Si", 0.1646, 0.3319, 0.0004], ["Si", 0.334, 0.6691, 0.9996], ["Si", 0.3344, 0.1688, 0.9992], ["Si", 0.5015, 0.5019, 0.0001], ["Si", 0.6667, 0.8334, 0.0003], ["Si", 0.4982, 0.0028, 0.0002], ["Si", 0.6664, 0.3353, 0.999], ["Si", 0.8347, 0.6664, 0.9998], ["Si", 0.8328, 0.1669, 0.0009], ["C", 0.1677, 0.6675, 0.0141], ["C", 0.3322, 0.0011, 0.014], ["C", 0.1664, 0.1665, 0.0141], ["C", 0.3328, 0.5007, 0.0135], ["C", 0.5002, 0.8355, 0.0138], ["C", 0.5002, 0.335, 0.0144], ["C", 0.6681, 0.6678, 0.0143], ["C", 0.8326, 0.9997, 0.0149], ["C", 0.6661, 0.1679, 0.0139], ["C", 0.8343, 0.5003, 0.0137], ["C", 0.001, 0.8333, 0.014], ["C", 0.9998, 0.3348, 0.0139], ["Si", 0.1668, 0.6666, 0.0574], ["Si", 0.333, 0.0001, 0.0575], ["Si", 0.1668, 0.1666, 0.0575], ["Si", 0.333, 0.5, 0.0574], ["Si", 0.4999, 0.8337, 0.0575], ["Si", 0.5001, 0.3337, 0.0574], ["Si", 0.6671, 0.6666, 0.0576], ["Si", 0.8329, 0.9996, 0.0579], ["Si", 0.6663, 0.1669, 0.0574], ["Si", 0.8335, 0.4998, 0.0572], ["Si", 0.0003, 0.8331, 0.0575], ["Si", 0.9999, 0.3339, 0.0575], ["C", 0.1667, 0.5, 0.072], ["C", 0.3333, 0.8333, 0.072], ["C", 0.1667, 1.0, 0.072], ["C", 0.3333, 0.3333, 0.072], ["C", 0.5, 0.6667, 0.072], ["C", 0.5, 0.1667, 0.072], ["C", 0.6667, 0.5, 0.072], ["C", 0.8333, 0.8333, 0.072], ["C", 0.6667, 1.0, 0.072], ["C", 0.8333, 0.3333, 0.072], ["C", 0.0, 0.6667, 0.072], ["C", 0.0, 0.1667, 0.072], ["Si", 0.1667, 0.5, 0.1154], ["Si", 0.3333, 0.8333, 0.1154], ["Si", 0.1667, 1.0, 0.1154], ["Si", 0.3333, 0.3333, 0.1154], ["Si", 0.5, 0.6667, 0.1154], ["Si", 0.5, 0.1667, 0.1154], ["Si", 0.6667, 0.5, 0.1154], ["Si", 0.8333, 0.8333, 0.1154], ["Si", 0.6667, 1.0, 0.1154], ["Si", 0.8333, 0.3333, 0.1154], ["Si", 0.0, 0.6667, 0.1154], ["Si", 0.0, 0.1667, 0.1154], ["C", 0.1667, 0.6667, 0.1298], ["C", 0.3333, 0.0, 0.1298], ["C", 0.1667, 0.1667, 0.1298], ["C", 0.3333, 0.5, 0.1298], ["C", 0.5, 0.8333, 0.1298], ["C", 0.5, 0.3333, 0.1298], ["C", 0.6667, 0.6667, 0.1298], ["C", 0.8333, 0.0, 0.1298], ["C", 0.6667, 0.1667, 0.1298], ["C", 0.8333, 0.5, 0.1298], ["C", 0.0, 0.8333, 0.1298], ["C", 0.0, 0.3333, 0.1298], ["Si", 0.1667, 0.6667, 0.1731], ["Si", 0.3333, 0.0, 0.1731], ["Si", 0.1667, 0.1667, 0.1731], ["Si", 0.3333, 0.5, 0.1731], ["Si", 0.5, 0.8333, 0.1731], ["Si", 0.5, 0.3333, 0.1731], ["Si", 0.6667, 0.6667, 0.1731], ["Si", 0.8333, 0.0, 0.1731], ["Si", 0.6667, 0.1667, 0.1731], ["Si", 0.8333, 0.5, 0.1731], ["Si", 0.0, 0.8333, 0.1731], ["Si", 0.0, 0.3333, 0.1731], ["C", 1.0, 0.5, 0.1874], ["C", 0.1667, 0.8333, 0.1874], ["C", 0.0, 0.0, 0.1874], ["C", 0.1667, 0.3333, 0.1874], ["C", 0.3333, 0.6667, 0.1874], ["C", 0.3333, 0.1667, 0.1874], ["C", 0.5, 0.5, 0.1874], ["C", 0.6667, 0.8333, 0.1874], ["C", 0.5, 1.0, 0.1874], ["C", 0.6667, 0.3333, 0.1874], ["C", 0.8333, 0.6667, 0.1874], ["C", 0.8333, 0.1667, 0.1874], ["Si", 1.0, 0.5, 0.2307], ["Si", 0.1667, 0.8333, 0.2307], ["Si", 0.0, 0.0, 0.2307], ["Si", 0.1667, 0.3333, 0.2307], ["Si", 0.3333, 0.6667, 0.2307], ["Si", 0.3333, 0.1667, 0.2307], ["Si", 0.5, 0.5, 0.2307], ["Si", 0.6667, 0.8333, 0.2307], ["Si", 0.5, 1.0, 0.2307], ["Si", 0.6667, 0.3333, 0.2307], ["Si", 0.8333, 0.6667, 0.2307], ["Si", 0.8333, 0.1667, 0.2307], ["C", 0.1667, 0.6667, 0.2452], ["C", 0.3333, 0.0, 0.2452], ["C", 0.1667, 0.1667, 0.2452], ["C", 0.3333, 0.5, 0.2452], ["C", 0.5, 0.8333, 0.2452], ["C", 0.5, 0.3333, 0.2452], ["C", 0.6667, 0.6667, 0.2452], ["C", 0.8333, 0.0, 0.2452], ["C", 0.6667, 0.1667, 0.2452], ["C", 0.8333, 0.5, 0.2452], ["C", 0.0, 0.8333, 0.2452], ["C", 0.0, 0.3333, 0.2452], ["H", 0.1667, 0.6667, 0.2697], ["H", 0.3333, 0.0, 0.2697], ["H", 0.1667, 0.1667, 0.2697], ["H", 0.3333, 0.5, 0.2697], ["H", 0.5, 0.8333, 0.2697], ["H", 0.5, 0.3333, 0.2697], ["H", 0.6667, 0.6667, 0.2697], ["H", 0.8333, 0.0, 0.2697], ["H", 0.6667, 0.1667, 0.2697], ["H", 0.8333, 0.5, 0.2697], ["H", 0.0, 0.8333, 0.2697], ["H", 0.0, 0.3333, 0.2697], ["O", 0.1491, 0.8361, 0.6645], ["Zr", 0.6588, 0.6718, 0.6944], ["O", 0.343, 0.0268, 0.9019], ["O", 0.5001, 0.3528, 0.9106], ["O", 0.4145, 0.1901, 0.7351], ["O", 0.0093, 0.4418, 0.8606], ["O", 0.2342, 0.8715, 0.7816], ["O", 0.0115, 0.5295, 0.6684], ["O", 0.0262, 0.3354, 0.7181], ["O", 0.6644, 0.8302, 0.9623], ["O", 0.3277, 0.4493, 0.7298], ["O", 0.6502, 0.1659, 0.9063], ["O", 0.844, 0.3517, 0.7927], ["Mg", 0.3326, 0.3281, 0.9383], ["O", 0.4948, 0.7604, 0.7918], ["Zr", 0.8239, 0.3469, 0.8894], ["O", 0.0712, 0.314, 0.8172], ["O", 0.6542, 0.8198, 0.6649], ["Mg", 0.7453, 0.4541, 0.8178], ["O", 0.5578, 0.7458, 0.7233], ["O", 0.1582, 0.3239, 0.9619], ["Zr", 0.3231, 0.8614, 0.929], ["O", 0.95, 0.6159, 0.8149], ["O", 0.6571, 0.3182, 0.6664], ["Zr", 0.4097, 0.8885, 0.805], ["Zr", 0.474, 0.4632, 0.8758], ["Mg", 0.7779, 0.619, 0.7525], ["Zr", 0.1357, 0.9913, 0.8778], ["O", 0.8254, 0.664, 0.6634], ["O", 0.8102, 0.9873, 0.912], ["O", 0.1399, 0.8642, 0.7225], ["Mg", 0.6752, 0.5004, 0.937], ["Mg", 0.504, 0.1901, 0.9345], ["O", 0.4138, 0.2797, 0.8493], ["Mg", 0.8312, 0.6869, 0.8768], ["O", 0.5119, 0.9559, 0.7587], ["O", 0.6357, 0.481, 0.7841], ["Zr", 0.9139, 0.9905, 0.8195], ["O", 0.267, 0.9714, 0.8438], ["Mg", 0.6829, 0.1703, 0.6882], ["O", 0.3405, 0.176, 0.9619], ["Zr", 0.476, 0.1334, 0.8561], ["O", 0.1987, 0.6744, 0.9081], ["Mg", 0.343, 0.6022, 0.7604], ["O", 0.8338, 0.1589, 0.9633], ["O", 0.493, 0.0086, 0.9618], ["Zr", 0.1876, 0.0313, 0.7569], ["Mg", 0.4546, 0.8149, 0.6932], ["O", 0.0069, 0.0061, 0.6654], ["Zr", 0.672, 0.9065, 0.7568], ["O", 0.3984, 0.4901, 0.7919], ["Mg", 0.1609, 0.498, 0.9359], ["O", 0.3397, 0.6741, 0.9612], ["O", 0.9389, 0.5749, 0.7359], ["Zr", 0.9088, 0.3795, 0.7486], ["O", 0.1168, 0.1043, 0.7219], ["O", 0.7175, 0.2515, 0.7308], ["O", 0.7027, 0.2985, 0.85], ["O", 0.5284, 0.1179, 0.8068], ["Mg", 0.6659, 0.0288, 0.9383], ["O", 0.0134, 0.5135, 0.9612], ["O", 0.2815, 0.4323, 0.8573], ["O", 0.0284, 0.9477, 0.7885], ["Zr", 0.6556, 0.9137, 0.8731], ["Mg", 0.2856, 0.6264, 0.8695], ["O", 0.8393, 0.1655, 0.6653], ["Mg", 0.5025, 0.3267, 0.6898], ["O", 0.339, 0.1729, 0.6659], ["O", 0.5046, 0.5093, 0.9622], ["O", 0.7989, 0.0328, 0.7225], ["O", 0.3357, 0.6517, 0.6647], ["Mg", 0.7501, 0.1736, 0.8185], ["O", 0.1711, 0.8268, 0.9617], ["Zr", 0.5981, 0.6456, 0.8087], ["O", 0.6768, 0.6637, 0.9112], ["Mg", 0.088, 0.8268, 0.8168], ["O", 0.2532, 0.6931, 0.8291], ["O", 0.967, 0.8512, 0.8494], ["O", 0.8471, 0.7498, 0.7166], ["O", 0.2757, 0.6797, 0.721], ["Zr", 0.2172, 0.4929, 0.6981], ["Mg", 0.1849, 0.0152, 0.6883], ["Zr", 0.9729, 0.1349, 0.6973], ["O", 0.5255, 0.9596, 0.8495], ["O", 0.6599, 0.337, 0.9618], ["Mg", 0.2647, 0.306, 0.818], ["O", 0.2887, 0.2103, 0.7827], ["Mg", 0.5527, 0.1529, 0.7588], ["O", 0.0003, 0.8312, 0.9078], ["Zr", 0.0652, 0.277, 0.8643], ["O", 0.5095, 0.4983, 0.6656], ["O", 0.9919, 0.3162, 0.9094], ["Zr", 0.4415, 0.3797, 0.7564], ["Zr", 0.9879, 0.1496, 0.9343], ["O", 0.3342, 0.4901, 0.9153], ["O", 0.6033, 0.4878, 0.7224], ["O", 0.132, 0.5394, 0.7704], ["Zr", 0.065, 0.5109, 0.8148], ["O", 0.7938, 0.0467, 0.7918], ["O", 0.6561, 0.557, 0.8471], ["Zr", 0.5053, 0.6759, 0.9296], ["O", 0.8355, 0.525, 0.9049], ["O", 0.1566, 0.3262, 0.666], ["Mg", 0.8415, 0.8284, 0.9366], ["O", 0.1386, 0.168, 0.9028], ["Zr", 0.9857, 0.6936, 0.694], ["Mg", 0.1578, 0.7209, 0.7491], ["O", 0.497, 0.6864, 0.8758], ["O", 0.8415, 0.1136, 0.8545], ["O", 0.1052, 0.1222, 0.8442], ["O", 0.7171, 0.8341, 0.838], ["O", 0.9878, 0.9966, 0.9631], ["O", 0.7383, 0.7632, 0.7768], ["Mg", 0.9976, 0.6645, 0.9346], ["O", 0.8385, 0.6675, 0.962], ["O", 0.5121, 0.8654, 0.9145], ["O", 0.5114, 0.994, 0.6683]]}, "definitions": "The barrier for holes is the channel's valence edge less the insulator's, and that for electrons is the insulator's conduction edge less the channel's. By our own rule, the glass's valence edge passes over one filled level for every 20 anions, which in oxides usually puts it 0.2 to 0.7 eV under the highest, and with nitrogen can put it further. Its conduction edge passes over up to as many empty levels that are spread over fewer than ten atoms.", "notes_on_the_results": {"known_limit": "Against 12 measured cases on GaN and SiC, ten of this method's conduction edges were within about 0.8 eV, as often high as low. MgO's was about 3 eV too low, and that of an oxide of Al and Ti 1.5 eV too high. So a change in the barrier for electrons between insulators was no better than predicting none. "}, "run_times": ["r²SCAN and HSE06 on the channel's crystal (8 atoms): 8 s on 16 vCPUs (Intel Xeon).", "melt, quench and vibrations of the glass with PET-MAD, 6 runs (110 atoms): 1,913 to 2,056 s each on 4 vCPUs (AMD EPYC).", "r²SCAN relaxation of the glass in the DFT code, 6 runs (110 atoms): 125 to 583 s each on 16 vCPUs (AMD EPYC).", "levels of the glass in the DFT code, once with HSE06 and twice with dielectric-dependent PBE0, 6 runs (110 atoms): 225 to 669 s each on 16 vCPUs (AMD EPYC).", "melt and quench of the insulator on the channel with PET-MAD, 10 runs (285 atoms): 1,089 to 1,690 s each on 16 vCPUs (AMD EPYC, Intel Xeon).", "r²SCAN relaxation of the stack in the DFT code, 10 runs (381 atoms): 170 to 395 s each on 16 vCPUs (AMD EPYC, Intel Xeon)."]}